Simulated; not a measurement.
{"title": "The resistivity that dilute Nb adds to Ru", "method": "Plane-wave PAW DFT in our DFT code, at 570 eV with a Fermi–Dirac smearing of 0.1 eV. In a small cell of 72 sites, r²SCAN relaxed each defect from one or more shaken starts with no symmetry, and the lowest end was searched for lower electronic and magnetic states in each functional but LAK, which is run without spin, and only where r²SCAN finds no moment. A moment that gains under 0.01 eV is dropped. That form, and up to two within 0.2 eV of it, were then relaxed with their symmetry held in a large cell of 216 sites at the crystal's own lattice, which chose between them. The resistivity is that of a lone defect in the infinite metal, to all orders in the large cell's self-consistent potential (on 4×4×4 k-points), and is averaged over its equivalent sites and orientations. One at.% is one defect for each 100 of the crystal's atoms. PBEsol, RPBE and LAK take the same structure, scaled to their own volume of the crystal. It's the cold, dilute limit, with no phonons, clusters or Kondo effect, and with no spin–orbit coupling unless that is named.", "our tests": "In our r²SCAN tests on about ten symmetric defects in six good metals, a denser mesh or a smearing of 0.04 eV changed the resistivity by at most 2%, and a cell of half the size by at most 4% (or 5% for one very weak scatterer). On 28 impurities' places, about twice as many fresh starts of the same kinds found nothing lower by more than about 0.01 eV, but other kinds of start often did. The functionals' spread is no bound on the error. Where H, B, C, N, O, F, P, S, Cl or Ar stands for a host atom, it was also searched from farther off that site. That found a lower form or pair at about one site in five, as their records say. Other guests had that search only in a few roomy hosts. About 600 of the searched sites also had a wider search in VASP, which led to a still lower form or pair at about 4% of them, so some of the rest probably have one too.", "lab check": "This method passed its lab check on elemental metals. The main method differed from the measured residual resistivities of 67 solutes and vacancies, in 12 elemental metals, by 30% on average, where our limit for passing is 35%. The 6 vacancies were off by a factor of 1.6 on average (5 too high), and the 12 solutes in cobalt by a factor of 1.6 on average (11 too low). The worst was a magnetic solute, too low by a factor of 4.9 in r²SCAN, but within a quarter in three other functionals. The main method differed from 6 less certain values, among them Ru's only two, by a factor of 2.3 on average. We found no measurement for Rh, Ir or a compound.", "host": {"formula": "Ru", "structure": "hcp", "space group": "P6_3/mmc (194)", "a, b and c in r²SCAN, Å": [2.705, 2.705, 4.264]}, "defects": [{"defect": "Nb on the Ru site", "the added resistivity in the dilute limit, in µΩ·cm per at.%, as a mean over directions": {"r²SCAN": 2.6, "PBEsol": 2.54, "RPBE": 2.58, "LAK": 2.73}, "the methods' range, as % of their mean": 7, "that resistivity along each axis, in r²SCAN": {"a": 2.79, "c": 2.21}, "that resistivity from the small cell, in r²SCAN": {"relaxed": 2.57, "with the host's atoms left on their sites": 2.35}, "the relaxed defect, in r²SCAN": {"nearest atoms' distances from it, Å (and those of their sites in the perfect crystal)": ["6 Ru at 2.68 (2.64)", "6 Ru at 2.74 (2.70)"], "largest move of a host atom, Å": 0.03, "swelling of the crystal at a fixed number of sites, Å³, from the stress": 4.3, "Bader charge, e": 1.31}, "search": {"starts": 1}}], "series": ["The resistivity of Nb in place of an atom in conductors for wiring", "The resistivity of foreign atoms on the Ru site of Ru"], "structures, in r²SCAN": {"crystal": {"primitive vectors, Å": [[2.7045, 0.0, 0.0], [-1.3523, 2.3422, 0.0], [0.0, 0.0, 4.2635]], "atoms, Å": ["Ru 0 1.5615 1.0659", "Ru 1.3523 0.7807 3.1976"], "supercell, in primitive vectors": [[3, -3, 0], [-3, -6, 0], [0, 0, -4]]}, "Nb on the Ru site": {"place in the crystal, Å": [0.0, 1.561, 1.066], "nearest atoms, from there": ["Nb 0 0 0", "Ru 0 1.584 -2.158", "Ru 0 1.584 2.158", "Ru 1.371 -0.792 -2.158", "Ru 1.371 -0.792 2.158", "Ru -1.371 -0.792 -2.158", "Ru -1.371 -0.792 2.158", "Ru 2.737 0.008 0", "Ru 1.375 2.366 0", "Ru -1.375 2.366 0", "Ru 1.362 -2.374 0", "Ru -1.362 -2.374 0", "Ru -2.737 0.008 0", "Ru 2.699 1.558 -2.131", "Ru 2.699 1.558 2.131", "Ru 0 -3.116 -2.131", "Ru 0 -3.116 2.131", "Ru -2.699 1.558 -2.131", "Ru -2.699 1.558 2.131", "Ru 0 0 4.253", "Ru 0 0 -4.253"]}}, "run_times": ["r²SCAN relaxation of the perfect crystal in our DFT code (2 atoms): 9 s on 8 vCPUs (AMD EPYC).", "r²SCAN relaxations from several starts, without symmetry, in our DFT code (72 atoms): 565 s on 16 vCPUs (AMD EPYC).", "r²SCAN search for lower electronic states in our DFT code (72 atoms): 665 s on 16 vCPUs (AMD EPYC).", "PBEsol stresses of the perfect crystal, for its volume, in our DFT code (2 atoms): 14 s on 8 vCPUs (AMD EPYC).", "PBEsol search for lower electronic states in our DFT code (72 atoms): 268 s on 16 vCPUs (AMD EPYC).", "RPBE stresses of the perfect crystal, for its volume, in our DFT code (2 atoms): 15 s on 8 vCPUs (AMD EPYC).", "RPBE search for lower electronic states in our DFT code (72 atoms): 164 s on 16 vCPUs (AMD EPYC).", "r²SCAN relaxation in our DFT code (216 atoms): 265 s on 16 vCPUs (AMD EPYC).", "r²SCAN residual resistivity in our DFT code, 3 runs (72 to 216 atoms): 80 to 536 s each on 16 vCPUs (AMD EPYC).", "PBEsol residual resistivity in our DFT code (216 atoms): 796 s on 16 vCPUs (Intel Xeon).", "RPBE residual resistivity in our DFT code, in which at least one calculation stopped for want of memory: 792 s on 16 vCPUs (Intel Xeon).", "RPBE residual resistivity in our DFT code (216 atoms): 24 s on one H200.", "LAK stresses of the perfect crystal, for its volume, in our DFT code (2 atoms): 19 s on 8 vCPUs (AMD EPYC).", "LAK residual resistivity in our DFT code, in which at least one calculation stopped for want of memory: 262 s on 16 vCPUs (AMD EPYC).", "LAK residual resistivity in our DFT code (216 atoms): 32 s on one H200.", "r²SCAN single point on the perfect supercell in our DFT code, 2 runs (72 to 216 atoms): 18 to 61 s each on 16 vCPUs (AMD EPYC).", "PBEsol single point on the perfect supercell in our DFT code (216 atoms): 57 s on 16 vCPUs (AMD EPYC).", "RPBE single point on the perfect supercell in our DFT code (216 atoms): 56 s on 16 vCPUs (AMD EPYC).", "r²SCAN stresses of the perfect crystal, for its volume, in our DFT code (2 atoms): 17 s on 8 vCPUs (AMD EPYC)."]}